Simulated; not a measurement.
{"formula": "MoCr", "space_group": "Pm-3m", "property": "optical response and colour of a metal", "method": {"name": "r²SCAN", "program": "dft", "known_error": "In our tests on 21 metals, its reflectance near 633 nm missed the measured one by 4 percentage points in the median, but by 19 to 28 in copper, TiN and AuAl₂, and in an earlier test by 38 in VN."}, "notes": ["The spectrum is that of independent particles, without local fields or spin–orbit coupling. The free electrons' damping isn't calculated, but taken as 0.1 eV. The transitions between bands are smeared by 0.1 eV, and their lifetimes, which would smooth peaks and dips, are left out.", "A reflectance is a flat surface's at normal incidence, and the colour is that of its mirror reflection in daylight. They and ε are means over polarisations. The film is free-standing and has that mean ε, and the sunlight is AM1.5G. The sphere is far smaller than the wavelength, and a value for a range is a mean over photon energy. The dip is the lowest clear local minimum from 390 to 750 nm, and its place is only rough.", "These are the figures of the magnetic order that is given, and can change much with that order. The plasma energy and colour can be far off if the moments are false.", "The lowest plasmon is taken as the first energy at which ε₁ rises through zero with an ε₂ under 2, or under 5 if that zero is sharp. The strongest peak of energy loss can lie far higher. Over 8 eV ε₁ often grazes zero, so the plasmon can be many eV wide, and another zero could have counted. Its energy hasn't been tested against measurement.", "The remaining notes are on the crystal's structure and ground state.", "r²SCAN puts the magnetic metals Cr, Fe and Co too low in energy beside many of their compounds, so one that has been made can seem unstable, most of all where that element is among its competing phases."], "caution": "The crystal's structure or ground state is in some doubt; see the notes after the results.", "structure": {"cell": {"a": 3.012}, "sites": [["Mo", "1a", 0, 0, 0], ["Cr", "1b", 0.5, 0.5, 0.5]], "relaxed_in": "r²SCAN", "starting_structure": "a calculated one from the Alexandria database"}, "values": {"unscreened_plasma_energy_of_free_electrons_eV": 6.5, "lowest_plasmon_eV": 10.98, "interband_onset_eV": null, "reflectance_percent": {"450 nm": 58, "550 nm": 61, "633 nm": 61, "650 nm": 61}, "permittivity_at_633_nm": {"ε1": 4.8, "ε2": 36}, "dip_in_reflectance": {"wavelength_nm": 440, "reflectance_percent": 57}, "interband_ε2": {"0.5 eV": 20, "0.75 eV": 23, "1 eV": 23, "1.25 eV": 34, "1.5 eV": 51, "2 eV": 36, "3 eV": 32, "5 eV": 14}, "colour_CIELAB": {"L*": 82, "a*": -1, "b*": 2, "C*": 2}, "sunlight_absorbed_by_an_opaque_piece_percent": 37, "daylight_through_a_10_nm_film_percent": 12, "absorption_of_a_small_sphere_in_water_um2_per_um3": {"400 to 700 nm": 7.7, "700 to 1350 nm": 3.2}, "mean_interband_ε2_from_800_to_2500_nm": 30}, "ground_state": {"method": "r²SCAN", "program": "dft", "energy_above_hull_meV_per_atom": 177, "magnetic_order": "ferrimagnetic"}, "notes_on_the_results": {"notes": ["The mean ε₁ first rises through zero at 0.97 eV, but with an ε₂ of 28 that is too damped to count as a plasmon. The lowest zero that is sharp, or has little loss, is the plasmon at 10.98 eV.", "Up to 8 eV, the mean ε₂ of the transitions between bands has local peaks of 51 at 1.5 eV and 34 at 3.2 eV. It is already over 1 at 0.3 eV, the lowest energy that is looked at, so no onset is given. A clear window, in which it stays under 1 just above the plasmon, is looked for only where the plasmon lies under 5 eV.", "The absorption of a small sphere of it in water has no strong, clear peak between 0.5 and 5 eV, but rises to 22 μm² per μm³ by 5 eV. The sphere's plasmon needs ε₁ near −3.5 and a small ε₂.", "The remaining notes are on the crystal's structure and ground state.", "Another structure of this formula, one from the Materials Project in space group Cmmm, lies 50 meV per atom below the crystal.", "DFT often gives a metal weak moments that the real one lacks, so this one's may not be real."]}, "run_times": {"this_property": ["r²SCAN single point with independent-particle optics (2 atoms, 8,788 k-points, 37 bands, k·p interpolation between the k-points, spin-polarised): 46 s on 4 vCPUs (AMD EPYC)."]}}